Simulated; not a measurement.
{"formula": "CsK2Sb", "space_group": "Fm-3m", "property": "point defect", "of": {"defect": "Fe on K's site"}, "method": {"name": "HSE06 supercell at one k-point, with the atoms held where r²SCAN+rVV10 left them after a search in PBEsol, and corrected for its size", "program": "VASP 6.6.1, with our DFT code for the band gap and the permittivities, and pydefect 0.10.1 for the correction", "known_error": "Twelve levels of V to Ni in five semiconductors, none an oxide or halide, lay 0.2 eV too near the valence band on average and up to 0.75."}, "notes": ["Charges from +3 to −3 were calculated, in a supercell of 48 atoms whose images lie 12.1 Å apart. There, at one mean-value k-point, away from Γ, VASP relaxed 43 defect structures with PBEsol, and then, with r²SCAN+rVV10, the best at each charge that the defect held. A relaxation stops, often at its first step in the second functional, once it is predicted to gain under 4 meV more in the first or 8 meV in the second, and that gain is counted. One that runs out of steps may have up to 50 meV left. The size correction (after Kumagai and Oba) uses a static permittivity of 13.3.", "Where Fe has a partly filled d or f shell, its levels are less sure, since its structures and spins come from semilocal functionals, and a hybrid too can misplace such a shell.", "Only the nearest neighbours are listed, so longer bonds may be left out.", "The remaining notes are on the crystal's structure and ground state.", "The gap in r²SCAN+rVV10 is typically 20 to 30% too narrow, by our tests.", "With spin–orbit coupling a gap in r²SCAN+rVV10 is usually too narrow, so it needn't be nearer the real one than the gap without."], "structure": {"cell": {"a": 8.547}, "sites": [["Cs", "4a", 0, 0, 0], ["K", "8c", 0.25, 0.25, 0.25], ["Sb", "4b", 0.5, 0.5, 0.5]], "relaxed_in": "r²SCAN+rVV10", "starting_structure": "a calculated one from the Materials Project"}, "values": {"host_band_gap_eV": 1.77, "stable_charges": [1, -1], "further_charges_may_be_stable": true, "transition_levels": [{"charges": "+1/-1", "above_valence_band_eV": 1.04, "below_conduction_band_eV": 0.73}]}, "ground_state": {"method": "r²SCAN+rVV10", "program": "our DFT code", "energy_above_hull_meV_per_atom": 0, "magnetic_order": "none"}, "notes_on_the_results": {"notes": ["VASP then ran HSE06 on six of the defect's structures and on the perfect cell, with the atoms held. Those are the states that were stable in r²SCAN or might become so, with any other spin that lay lowest in PBEsol but that neither of the two could hold, and the hybrid hasn't tested any other charge. The valence-band top is the perfect cell's highest level, moved by r²SCAN's step from its k-point to the true top, and the gap of 1.8 eV is HSE06's by our DFT code. These values leave out spin–orbit coupling, which narrows the ground state's gap by 0.15 eV.", "As the Fermi level rises through the gap, the defect's charge goes from +1 to −1. (+1/−1) lies 1.04 eV above the valence-band top and 0.73 eV below the conduction-band bottom. It takes more than one electron at once (negative U), and there the charge 0 lies 0.11 eV higher.", "Counting from the valence-band top, the study from r²SCAN+rVV10's energies, in the same gap, has (+1/−1) at 0.95 eV.", "At a charge of +1, with four unpaired electrons and 97% of the atoms' spin on one Fe, it has 3 Sb at 2.79 to 2.83 Å, 4 Cs at 3.22 to 3.89 Å and 3 K at 3.83 to 3.86 Å, where K had 4 Cs at 3.70 Å, 4 Sb at 3.70 Å and 6 K at 4.27 Å (of which 3 K are now 4.94 to 5.01 Å away and 1 Sb is now 5.00 Å away), and lies 1.0 Å off the site, and 3 Sb atoms have moved 0.6 to 0.7 Å towards the defect's site. At a charge of −1, with four unpaired electrons and 95% of the atoms' spin on one Fe, it has 1 Sb at 2.46 Å, 3 K at 3.42 to 3.60 Å and 4 Cs at 3.44 to 3.85 Å, where K had 4 Cs at 3.70 Å, 4 Sb at 3.70 Å and 6 K at 4.27 Å (of which 3 K are now 5.65 to 5.76 Å away and 3 Sb are now 4.76 to 4.90 Å away), and lies 1.9 Å off the site, and one Cs atom has moved 1.7 Å towards the defect's site.", "At a charge of +3 the run of a structure that isn't among the stable ones in r²SCAN didn't finish soundly, and is left out."]}, "run_times": {"this_property": ["Our DFT code, r²SCAN single point, 2 runs (4 atoms): 3 s (4×4×4 k-mesh) and 3 s (6×6×6 k-mesh) on 4 vCPUs (AMD EPYC).", "Our DFT code, r²SCAN single point with band energies, 2 runs (4 atoms, 4×4×4 k-mesh): 3 s (bands at 11 k-points) and 4 s (bands at 32 k-points) on 4 vCPUs (AMD EPYC).", "Our DFT code, HSE06 single point with band energies (4 atoms, 4×4×4 k-mesh, bands at 1 k-point): 14 s on 16 vCPUs (AMD EPYC).", "Our DFT code, r²SCAN single point with band energies (4 atoms, 5×5×5 k-mesh, bands at 4 k-points): 5 s on 4 vCPUs (AMD EPYC).", "Our DFT code, r²SCAN DFPT Γ-point phonons, permittivity and Born charges with their ground state (4 atoms, 5×5×5 k-mesh, further k-points of its own for the field's response): 35 s on 4 vCPUs (AMD EPYC).", "pydefect, finite-size charge corrections, 50 runs: 1 to 3 s each on 4 vCPUs, summing to 1.7 min.", "Its runs, timed or not, include those on the perfect crystal, and the semilocal search for the defect's structures."]}}